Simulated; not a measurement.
{"formula": "Rb2MgGaSb2", "space_group": "Ibam", "property": "relaxed structure and formation energy", "method": {"name": "r²SCAN+rVV10", "program": "dft"}, "notes": ["A learned potential took the relaxation's first steps, and DFT finished it. No distortion of lower symmetry was looked for, except any that an order of spins or orbitals brings, so the crystal may be unstable against one.", "The values with spin–orbit coupling rest on a further run, with no atom moved. All the others leave it out.", "The hull is built from a list of measured and predicted phases of these elements, in the same method. Most of those were relaxed by a learned potential and then loosely by DFT, which in a few left the potential's cell as it was.", "The states at the Fermi level are averaged over about 0.1 eV.", "Our list of phases has no other structure of this formula, so none was compared."], "values": {"formation_energy_eV_per_atom": -0.535, "energy_above_hull_meV_per_atom": 58, "cohesive_energy_eV_per_atom": 2.55, "band_gap_eV": 0.0, "states_at_fermi_level_per_eV_per_atom": 0.12, "unenhanced_sommerfeld_coefficient_mJ_per_K2_per_mol_of_atoms": 0.29, "density_g_per_cm3": 4.23, "volume_Å3_per_atom": 33.28, "magnetic_order": "none", "formation_energy_with_spin_orbit_eV_per_atom": -0.535, "band_gap_with_spin_orbit_eV": 0.0, "states_at_fermi_level_with_spin_orbit_per_eV_per_atom": 0.12, "dimensions_of_bonding": 3, "is_polar": false, "nearest_neighbours_Å": {"Ga–Sb": 2.89, "Mg–Sb": 2.91, "Rb–Sb": 3.65}, "neighbours": {"Rb": "5 Sb at 3.65 to 3.84 Å, 2 Ga at 3.71 Å, 2 Mg at 3.77 Å and 4 Rb at 4.33 Å [1 more Sb at 4.32 Å]", "Mg": "4 Sb at 2.91 Å, 2 Ga at 3.50 Å, 2 Mg at 3.50 Å and 4 Rb at 3.77 Å", "Ga": "4 Sb at 2.89 Å, 2 Mg at 3.50 Å, 2 Ga at 3.50 Å and 4 Rb at 3.71 Å", "Sb": "2 Ga at 2.89 Å, 2 Mg at 2.91 Å and 5 Rb at 3.65 to 3.84 Å [1 more Rb at 4.32 Å]"}, "lowest_mixture_of_other_formulas": [{"formula": "RbMgSb", "space_group": "P4/nmm", "share_of_atoms": 0.5, "formation_energy_eV_per_atom": -0.735, "structure_is_by_analogy": true}, {"formula": "Rb2GaSb2", "space_group": "Pnma", "share_of_atoms": 0.389, "formation_energy_eV_per_atom": -0.536, "structure_is_from": "the Materials Project"}, {"formula": "RbGa7", "space_group": "R-3m", "share_of_atoms": 0.089, "formation_energy_eV_per_atom": -0.149, "structure_is_from": "the Materials Project"}, {"formula": "GaSb", "space_group": "F-43m", "share_of_atoms": 0.022, "formation_energy_eV_per_atom": -0.206, "structure_is_from": "the Materials Project"}], "energy_above_that_mixture_meV_per_atom": 58}, "structure": {"cell": {"a": 6.993, "b": 16.321, "c": 6.998}, "sites": [["Rb", "8j", 0.2412, 0.3282, 0], ["Mg", "4a", 0, 0, 0.25], ["Ga", "4b", 0.5, 0, 0.25], ["Sb", "8j", 0.2479, 0.5931, 0]], "relaxed_in": "r²SCAN+rVV10", "before_relaxation": {"source": "a calculated one from the Alexandria database", "space_group": "Ibam", "cell": {"a": 7.079, "b": 16.73, "c": 7.091}, "sites": [["Rb", "8j", 0.2425, 0.3296, 0], ["Mg", "4a", 0, 0, 0.25], ["Ga", "4b", 0.5, 0, 0.25], ["Sb", "8j", 0.2487, 0.5927, 0]]}}, "notes_on_the_results": {"notes": ["The formation energy is relative to bcc Rb, hcp Mg, α-Ga and rhombohedral Sb.", "No moments survive from a start with parallel spins.", "Its electrons could fill whole bands, but these overlap the next by at least 1.01 eV."], "on_the_method": {"known_error": "On compounds with a large volume per atom in our tests, it missed measured formation enthalpies by 0.06 eV per atom and volumes by 1.7% on average. Its competing phases and elements may have used any of our builds. Put on one zero, their energies agreed within 0.13 meV per atom in nine of ten, but about one magnetic run in fifty ended in another state."}}, "run_times": {"relaxation_and_ground_state": ["The learned potential PET-MAD, first guess at the structure, which DFT may not use (12 atoms): 11 s on 4 vCPUs (AMD EPYC).", "r²SCAN+rVV10 single point, 2 runs (12 atoms): 22 s (75 k-points, light settings) and 25 s (32 k-points, spin-polarised) on 4 vCPUs (Intel Xeon).", "r²SCAN+rVV10 single point, 2 runs (12 atoms): 8 s (75 k-points, spin-polarised, light settings) and 12 s (243 k-points) on 16 vCPUs (Intel Xeon).", "r²SCAN+rVV10 relaxation (12 atoms, 120 k-points, 4 steps): 13 s on 16 vCPUs (Intel Xeon).", "r²SCAN+rVV10 single point with band energies (12 atoms, 120 k-points, bands at 98 k-points): 35 s on 16 vCPUs (Intel Xeon).", "r²SCAN+rVV10 single point with density of states (12 atoms, 64 k-points, 512-point k-mesh for the density of states): 21 s on 16 vCPUs (Intel Xeon).", "r²SCAN+rVV10+SOC single point with density of states (12 atoms, 64 k-points, 512-point k-mesh for the density of states): 20 s on 16 vCPUs (AMD EPYC).", "Together these used 33 vCPU-minutes."]}}